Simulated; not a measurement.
{"formula": "SrPd4CuSb2", "space_group": "R-3m", "property": "orbital make-up of the electronic states", "method": {"name": "r²SCAN, with Löwdin's projections of the states", "program": "our DFT code", "known_error": "In our tests on 61 crystals, our DFT code and VASP agreed within 0.05 eV on a centre and 1 point on a share nine times in ten, but another choice of orbitals often changes a share by 10 to 60% of itself, and typically moves a centre by 0.1 eV, or by 0.3 for an early metal's d and 0.7 for a metal's p."}, "notes": ["Our DFT code projects the states on free atoms' orbitals, made orthogonal by Löwdin's method, and our own script averages over energy, so counts and shares are approximate.", "A shell's centre is the mean energy of the middle 80% of its filled states, over all its element's atoms, and its marks are the means around their 10% and 90% points. Its count includes its share of the bonds, so a formally empty shell has one too.", "Energies are from the Fermi level, and states are counted down to −12 eV, or −17 for Sb 5s and Sb 5p. A shell may have gaps between its marks, so its centre is a mean and needn't be a level. Weight in a distant band can pull a mark far out, and the centre too.", "Densities of states are of both spins, and are converged to about 5%, except beside narrow peaks and in dips. Those at the Fermi level are averaged over about 0.1 eV, so beside a steep edge they take in its tail.", "The rest of the states lies in shells that aren't named, such as most elements' outer s, or in no orbital, as between the atoms. Most metals' empty p shells aren't projected on, so their neighbours' counts and shares take in part of that weight.", "The empty d shell of Sr is projected on for the shares, and not for the counts.", "The d shell of Sr is wide enough to take in part of the neighbours' states, so its weight at the Fermi level can be too high.", "These states are calculated without spin–orbit coupling, which would split Sb 5p."], "structure": {"cell": {"a": 4.463, "c": 27.493}, "sites": [["Sr", "3a", 0, 0, 0], ["Pd", "6c", 0, 0, 0.1396], ["Pd", "6c", 0, 0, 0.4093], ["Cu", "3b", 0, 0, 0.5], ["Sb", "6c", 0, 0, 0.2401]], "relaxed_in": "r²SCAN", "starting_structure": "a calculated one from the Alexandria database"}, "values": {"filled_shells": {"Pd 4d": {"electrons_per_atom": 9.5, "centre_eV": -3.12, "lower_mark_eV": -4.9, "upper_mark_eV": -1.4}, "Cu 3d": {"electrons_per_atom": 9.8, "centre_eV": -2.25, "lower_mark_eV": -3.9, "upper_mark_eV": -1.2}, "Sb 5s": {"electrons_per_atom": 1.6, "centre_eV": -10.05, "lower_mark_eV": -10.9, "upper_mark_eV": -3.8}, "Sb 5p": {"electrons_per_atom": 3.6, "centre_eV": -3.72, "lower_mark_eV": -5.9, "upper_mark_eV": -0.5}}, "states_at_the_fermi_level_per_eV_per_atom": 0.54, "mean_states_per_eV_per_atom_in_ranges_from_the_fermi_level": {"−1.5 to 0 eV": 0.71, "−0.3 to 0 eV": 0.56, "0 to 0.3 eV": 0.44, "0 to 1.5 eV": 0.31}, "shares_at_the_fermi_level_percent": {"Pd 4d": 37, "Sb 5p": 35, "Sr 4d": 9, "Cu 3d": 4, "Sb 5s": 3, "the rest": 12}, "states_at_the_fermi_level_per_eV_per_atom_of_its_element": {"Sr 4d": 0.4, "Pd 4d": 0.4, "Cu 3d": 0.19, "Sb 5s": 0.056, "Sb 5p": 0.76}}, "ground_state": {"method": "r²SCAN", "program": "our DFT code", "energy_above_hull_meV_per_atom": 98, "magnetic_order": "none"}, "notes_on_the_results": {"notes": ["Within 1.5 eV of the Fermi level the density of states, per eV and atom and averaged over about 0.1 eV, is highest (0.98) at −1.15 eV. Within 1.5 eV of the Fermi level it is lowest (0.23) at the upper end of that range."]}, "run_times": {"this_property": ["Our DFT code, r²SCAN single point with density of states, 2 runs (8 atoms, 9×9×9 k-mesh, 17×17×17 k-mesh for the density of states): 51 to 60 s each on 16 vCPUs (Intel Xeon).", "Of these, the runs added for the analysis of the shells (methods run: r²SCAN) used 14 vCPU-minutes.", "Of these, the runs added for the analysis of the Fermi level (methods run: r²SCAN) used 16 vCPU-minutes.", "A calculation may also rest on runs that weren't added for it."]}}